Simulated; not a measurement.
{"formula": "Ti4Mn3Ru", "space_group": "Pmmm", "property": "orbital make-up of the electronic states", "method": {"name": "r²SCAN, with Löwdin's projections of the states", "program": "our DFT code", "known_error": "In our tests on 61 crystals, our DFT code and VASP agreed within 0.05 eV on a centre and 1 point on a share nine times in ten, but another choice of orbitals often changes a share by 10 to 60% of itself, and typically moves a centre by 0.1 eV, or by 0.3 for an early metal's d and 0.7 for a metal's p."}, "notes": ["Our DFT code projects the states on free atoms' orbitals, made orthogonal by Löwdin's method, and our own script averages over energy, so counts and shares are approximate.", "A shell's centre is the mean energy of the middle 80% of its filled states, over all its element's atoms, and its marks are the means around their 10% and 90% points. Its count includes its share of the bonds, so a formally empty shell has one too.", "Energies are from the Fermi level, and states are counted down to −12 eV, or −17 for Ti 3d. A shell may have gaps between its marks, so its centre is a mean and needn't be a level. Weight in a distant band can pull a mark far out, and the centre too.", "Densities of states are of both spins, and are converged to about 5%, except beside narrow peaks and in dips. Those at the Fermi level are averaged over about 0.1 eV, so beside a steep edge they take in its tail.", "The rest of the states lies in shells that aren't named, such as most elements' outer s, or in no orbital, as between the atoms. Most metals' empty p shells aren't projected on, so their neighbours' counts and shares take in part of that weight.", "The remaining notes are on the crystal's structure and ground state.", "r²SCAN can give a metal moments that are too large, or that the real one lacks, and can choose the wrong order."], "values": {"filled_shells": {"Ti 3d": {"electrons_per_atom": 2.9, "centre_eV": -1.91, "lower_mark_eV": -3.7, "upper_mark_eV": -0.4}, "Mn 3d": {"electrons_per_atom": 5.9, "centre_eV": -1.92, "lower_mark_eV": -3.2, "upper_mark_eV": -0.5}, "Ru 4d": {"electrons_per_atom": 7.4, "centre_eV": -2.87, "lower_mark_eV": -4.1, "upper_mark_eV": -1.4}}, "states_at_the_fermi_level_per_eV_per_atom": 0.65, "mean_states_per_eV_per_atom_in_ranges_from_the_fermi_level": {"−1.5 to 0 eV": 1.1, "−0.3 to 0 eV": 0.81, "0 to 0.3 eV": 0.63, "0 to 1.5 eV": 0.79}, "shares_at_the_fermi_level_percent": {"Mn 3d": 44, "Ti 3d": 35, "Ru 4d": 3, "the rest": 17}, "states_at_the_fermi_level_per_eV_per_atom_of_its_element": {"Ti 3d": 0.46, "Mn 3d": 0.77, "Ru 4d": 0.15}}, "structure": {"cell": {"a": 3.04, "b": 4.278, "c": 8.601}, "sites": [["Ti", "1a", 0, 0, 0], ["Ti", "1c", 0, 0, 0.5], ["Ti", "2r", 0, 0.5, 0.2498], ["Mn", "1f", 0.5, 0.5, 0], ["Mn", "2s", 0.5, 0, 0.2437], ["Ru", "1h", 0.5, 0.5, 0.5]], "relaxed_in": "r²SCAN", "starting_structure": "a calculated one from the Alexandria database"}, "ground_state": {"method": "r²SCAN", "program": "our DFT code", "energy_above_hull_meV_per_atom": 1, "magnetic_order": "ferrimagnetic"}, "notes_on_the_results": {"notes": ["Within 1.5 eV of the Fermi level the density of states, per eV and atom and averaged over about 0.1 eV, is highest (1.46) at −1.35 eV. Within 1.5 eV of the Fermi level it is lowest (0.60) at +0.45 eV."]}, "run_times": {"this_property": ["Our DFT code, r²SCAN single point with density of states (8 atoms, 384 k-points, 2,640-point k-mesh for the density of states, spin-polarised): 97 s on 16 vCPUs (Intel Xeon)."]}}